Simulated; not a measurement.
{"formula": "Na2ThF6", "space_group": "P321", "property": "piezoelectric response", "method": {"name": "r²SCAN, from the Berry phases and stresses of strained cells, the Born charges and the vibrations at Γ, at 0 K", "program": "dft", "known_error": "In our tests of r²SCAN on three crystals like wurtzite, d₃₃ was 2 to 20% from the measured one, and a soft crystal's coefficients, or those whose electrons' and atoms' parts largely cancel, can be much further off."}, "notes": ["The coefficients are the independent ones of one domain, in Voigt's notation, with x along a and y in the plane of a and b. e is for a held strain, and d for a free crystal. Both change sign in the inverted crystal.", "The values leave out spin–orbit coupling.", "The remaining notes are on the crystal's structure and ground state.", "The gap of a halide in r²SCAN is typically 25 to 35% too narrow, by our tests.", "With spin–orbit coupling a gap in r²SCAN is usually too narrow, so it needn't be nearer the real one than the gap without."], "structure": {"cell": {"a": 5.946, "c": 3.838}, "sites": [["Na", "2d", "1/3", "2/3", 0.4111], ["Th", "1a", 0, 0, 0], ["F", "3e", 0.618, 0, 0], ["F", "3f", 0.2536, 0, 0.5]], "relaxed_in": "r²SCAN", "starting_structure": "a calculated one from the Materials Project"}, "values": {"largest_longitudinal_e_C_per_m2": 0.2, "largest_longitudinal_d_pC_per_N": 5.0, "largest_shear_d_pC_per_N": 10.5, "size_of_hydrostatic_d_pC_per_N": 0.0, "largest_longitudinal_g_mV_m_per_N": 82.6, "largest_thickness_coupling_k2_percent": 0.8, "largest_shear_thickness_coupling_k2_percent": 3.3, "largest_clamped_film_e31f_C_per_m2": 0.35, "largest_harvesting_figure_GPa": 2.1, "e_C_per_m2": {"e11": 0.2, "e14": 0.12}, "d_pC_per_N": {"d11": 5.0, "d14": 4.7}, "elastic_constants_GPa": {"C11": 81.8, "C12": 39.2, "C13": 35.2, "C33": 151, "C44": 31.9, "C14": -3.1}}, "ground_state": {"method": "r²SCAN", "program": "dft", "energy_above_hull_meV_per_atom": 0, "magnetic_order": "none"}, "notes_on_the_results": {"notes": ["The longitudinal e is largest in size along a, at +0.20 C/m². Of that, +0.16 comes from the electrons with the atoms held, and +0.04 from the atoms' shifts.", "A plate's most nearly longitudinal thickness vibration has a coupling k² of up to 0.8%, with the plate's normal along a. Along it, the static permittivity with the cell held is 6.5, and the stiffness against stretching is 82 GPa. A shear thickness vibration's k² is up to 3.3%, with the normal along (x, y, z) = (0.00, 0.99, 0.12). Its motion is along (x, y, z) = (1.00, 0.00, 0.00), with an e of 0.21 C/m² in size and a stiffness at zero field of 20.7 GPa. The static permittivity along that normal is 6.9.", "In a film that its substrate holds in the plane, the transverse coefficient e₃₁,f, which is the charge on its faces for a stretch in the plane, is up to 0.35 C/m² in size, with the film's normal along a. With that normal, e₃₁,f is −0.35 C/m² for a stretch along (x, y, z) = (0.00, 0.90, −0.43), against −0.02 for one across that. Of the −0.35, −0.22 comes from the electrons with the atoms held, and −0.13 from the atoms' shifts, to which the vibration at 146 cm⁻¹ (87% F and 12% Na, by kinetic energy) gives −0.28. The harvesting figure e₃₁,f²/ε is up to 2.1 GPa, with the normal along a, where the film's relative permittivity is 6.6.", "In size, the largest longitudinal d is 5.0 pC/N, along a. The largest voltage coefficient g of a plate with electrodes on its faces, which is d over the free crystal's permittivity, both along its normal, is 82.6 mV m/N, along a. The largest shear coefficient of any cut is 10.5 pC/N in size, with the field along (x, y, z) = (0.00, 0.98, 0.22), and the shear in a plane that contains the field. The crystal isn't polar, so an equal pressure on all sides gives no polarisation."]}, "run_times": {"this_property": ["r²SCAN DFPT Γ-point phonons, permittivity and Born charges with their ground state (9 atoms, 96 k-points, further k-points of its own for the field's response): 16 s on 16 vCPUs (AMD EPYC).", "r²SCAN single point with Berry-phase polarisation, 5 runs (9 atoms, 175 k-points): 10 to 19 s each on 4 vCPUs (AMD EPYC), summing to 83 s.", "Together these used 9.8 vCPU-minutes."]}}